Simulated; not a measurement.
{"formula": "Pr2O2Te", "space_group": "I4/mmm", "property": "point defect", "of": {"defect": "O on Te's site"}, "method": {"name": "DD-RSH-CAM supercell at one k-point, with the atoms held where r²SCAN left them after a search in PBEsol, and corrected for its size", "program": "VASP 6.6.1, with our DFT code for the band gap and the permittivities, and pydefect 0.10.1 for the correction"}, "notes": ["Charges from +2 to −2 were calculated, in a supercell of 60 atoms whose images lie 11.6 Å apart. There, at one mean-value k-point, away from Γ, VASP relaxed 17 defect structures with PBEsol, and then, with r²SCAN, the best at each charge that the defect held. A relaxation stops, often at its first step in the second functional, once it is predicted to gain under 4 meV more in the first or 8 meV in the second, and that gain is counted. One that runs out of steps may have up to 50 meV left. The size correction (after Kumagai and Oba) uses a static permittivity of 14 to 23 by axis.", "VASP then ran DD-RSH-CAM on four of the defect's structures and on the perfect cell, with the atoms held. Those are the states that were stable in r²SCAN or might become so, and the hybrid hasn't tested any other charge. The valence-band top is the perfect cell's highest level, moved by r²SCAN's step from its k-point to the true top, and the gap of 2.7 eV is DD-RSH-CAM's by our DFT code. These values leave out spin–orbit coupling, which narrows the ground state's gap by 0.12 eV. The 4f electrons of Pr are held in the core, so any band edge, level or trapping that they would bring is left out. DD-RSH-CAM's share of exact exchange falls from 100% at short range to 16% at long range, which is the inverse of the crystal's electronic permittivity, and is half way between at 0.4 Å.", "A real Pr ion may take a hole itself, and turn tetravalent, so a state or level that has holes on other atoms may not be real.", "In our tests on nine oxides of Zn, Cd or main-group metals, DD-RSH-CAM's gap was always wider than the measured one, by 0.7 eV on average. So this gap may be too wide, and levels may lie nearer one edge or both than is given.", "The remaining notes are on the crystal's structure and ground state.", "Pr is calculated as trivalent, with its 4f electrons held in the core, so their moment and levels are left out. Its PAW file is pslibrary's, regenerated with an added f projector that was set by agreement with VASP.", "Pr's filled 4f level can really lie above the anions' bands, and narrow the gap greatly.", "The gap in r²SCAN is usually too narrow, unless a real 4f level lies inside it.", "With spin–orbit coupling a gap in r²SCAN is usually too narrow, so it needn't be nearer the real one than the gap without.", "The ground state's values with spin–orbit coupling are our DFT code's without it, plus the changes that VASP finds in r²SCAN, since our DFT code can't add it with our PAW files that hold 4f electrons in the core."], "caution": "Some of these results are doubtful; see the notes after them.", "structure": {"cell": {"a": 4.097, "c": 13.063}, "sites": [["Pr", "4e", 0, 0, 0.3406], ["O", "4d", 0, 0.5, 0.25], ["Te", "2a", 0, 0, 0]], "relaxed_in": "r²SCAN", "starting_structure": "a measured one from the Crystallography Open Database"}, "values": {"host_band_gap_eV": 2.67, "stable_charges": [2, 0], "transition_levels": [{"charges": "+2/0", "above_valence_band_eV": 0.84, "below_conduction_band_eV": 1.83}]}, "ground_state": {"method": "r²SCAN", "program": "our DFT code", "energy_above_hull_meV_per_atom": 0, "magnetic_order_without_4f_moments": "none"}, "notes_on_the_results": {"notes": ["As the Fermi level rises through the gap, the defect's charge goes from +2 to 0. (+2/0) lies 0.84 eV above the valence-band top and 1.83 eV below the conduction-band bottom. It takes more than one electron at once (negative U), and there the charge +1 lies 0.26 eV higher. No negative state was found to be stable in the gap.", "Counting from the valence-band top, the study from r²SCAN's energies, in HSE06's gap of 2.4 eV, has (+2/0) at 0.59 eV. That puts (+2/0) 1.77 eV below HSE06's conduction-band bottom.", "At a charge of 0, it has 2 Pr at 2.26 Å, 2 Te at 3.34 Å and 4 O at 3.55 Å, where Te had 8 Pr at 3.57 Å, 8 O at 3.86 Å and 4 Te at 4.10 Å (of which 6 Pr are now 3.94 to 5.03 Å away, 4 O are now 4.67 Å away and 2 Te are now 5.00 Å away), and lies 1.6 Å off the site. At a charge of +2, it has 2 Te at 2.11 to 4.01 Å, 4 Pr at 2.49 to 3.45 Å and 2 O at 3.28 Å, where Te had 8 Pr at 3.57 Å, 8 O at 3.86 Å and 4 Te at 4.10 Å (of which 4 Pr are now 5.08 to 5.60 Å away, 6 O are now 4.18 to 5.43 Å away and 2 Te are now 4.97 to 6.08 Å away), and lies 2.4 Å off the site.", "At a charge of 0, DD-RSH-CAM leaves a force of 1.4 eV/Å, net of any in the perfect cell, on an atom, so that state might gain up to some tenths of an eV by relaxing.", "At a charge of +2 it has moved so far that it is really an interstitial beside a vacancy. An electron that might trap itself beside it wasn't sought. Only the nearest neighbours are listed, so longer bonds may be left out.", "The remaining notes are on the crystal's structure and ground state.", "The ground state's band edges weren't searched for again with spin–orbit coupling, so its gap with that may be too wide."], "on_the_method": {"known_error": "This sort of defect wasn't checked systematically, but donors' levels deeper than 0.1 eV were 0.4 eV from measured ones on average, and anion vacancies' 0.2 eV."}}, "run_times": {"this_property": ["Our DFT code, r²SCAN DFPT permittivity and Born charges with their ground state (5 atoms, 147 k-points, 256-point k-mesh for the field's response in a reduced basis, 1,872-point k-mesh for the sum of the electric susceptibility): 1.8 min on 4 vCPUs (AMD EPYC 9R45).", "Our DFT code, RPA@r²SCAN dielectric matrix at one q-point with its ground state (5 atoms, 9 k-points, 984 empty bands, 150 eV screening cutoff): 9 s on 16 vCPUs (Intel Xeon).", "Our DFT code, DD-RSH-CAM single point (5 atoms, 147 k-points): 14 s on 16 vCPUs (AMD EPYC).", "Our DFT code, DD-RSH-CAM's screened stand-in single point with band energies (5 atoms, 147 k-points, bands at 4 k-points): 42 s on 16 vCPUs (AMD EPYC).", "Our DFT code, r²SCAN single point (5 atoms, 100 k-points): 9 s on 4 vCPUs (Intel Xeon).", "Our DFT code, HSE06 single point with band energies (5 atoms, 147 k-points, bands at 4 k-points): 44 s on 16 vCPUs (AMD EPYC).", "Our DFT code, r²SCAN single point with band energies (5 atoms, 147 k-points, bands at 4 k-points): 11 s on 4 vCPUs (Intel Xeon).", "Our DFT code, r²SCAN DFPT Γ-point phonons, permittivity and Born charges with their ground state (5 atoms, 147 k-points, 256-point k-mesh for the field's response in a reduced basis, 1,872-point k-mesh for the sum of the electric susceptibility): 3.2 min on 4 vCPUs (Intel Xeon).", "pydefect, finite-size charge corrections, 20 runs: 2 to 4 s each on 4 vCPUs (Intel Xeon), summing to 49 s.", "Its runs, timed or not, include those on the perfect crystal, and the semilocal search for the defect's structures."]}}